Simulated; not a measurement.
{"formula": "Cs2(PF6)I", "space_group": "R-3m", "property": "Bader charges", "method": {"name": "r²SCAN, with Bader's analysis of the density", "program": "our DFT code", "known_error": "In our tests on over 100 crystals, our DFT code's and VASP's mean charges of an element differed by 0.01 e in the median, and by about 0.3 e at most, in perchlorates, where our DFT code's match a calculation with all the electrons."}, "notes": ["A Bader charge is not an oxidation state: in a salt it's usually smaller, and in an alloy it also counts how the atoms share the space.", "Our own script averages the atoms' charges, and gives any maximum of the density on a bond between two like atoms of a non-metal or metalloid to those atoms.", "The values leave out spin–orbit coupling.", "The remaining notes are on the crystal's structure and ground state.", "The gap of a halide in r²SCAN is typically 25 to 35% too narrow, by our tests.", "With spin–orbit coupling a gap in r²SCAN is usually too narrow, so it needn't be nearer the real one than the gap without."], "values": {"mean_charges_e": {"Cs": 0.9, "P": 4.0, "I": -0.82, "F": -0.83}, "mean_basin_volumes_Å3": {"Cs": 39.3, "P": 2.1, "I": 64.4, "F": 15.4}}, "structure": {"cell": {"a": 5.535, "c": 57.483}, "sites": [["Cs", "6c", 0, 0, 0.1228], ["Cs", "6c", 0, 0, 0.2899], ["P", "3a", 0, 0, 0], ["P", "3b", 0, 0, 0.5], ["I", "6c", 0, 0, 0.4163], ["F", "18h", 0.1379, 0.8621, 0.0162], ["F", "18h", 0.138, 0.862, 0.4838]], "relaxed_in": "r²SCAN", "starting_structure": "a calculated one from the Alexandria database"}, "ground_state": {"method": "r²SCAN", "program": "our DFT code", "energy_above_hull_meV_per_atom": 4, "magnetic_order": "none"}, "notes_on_the_results": {"notes": ["The basins leave out 6% of the cell, where the density is under 0.001 electrons per bohr³."]}, "run_times": {"this_property": ["Our DFT code, r²SCAN single point with Bader charges (20 atoms, 100 k-points): 50 s on 4 vCPUs (Intel Xeon)."]}}